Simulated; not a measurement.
{"formula": "CaHfRuO6", "space_group": "P-31c", "property": "plasma frequency and Fermi velocity", "method": {"name": "r²SCAN", "program": "The DFT code and BoltzTraP2 26.3.1", "known_error": "In our tests on 28 metals, its plasma frequencies missed the measured ones by 13% in the median and were mostly too high, most of all in the magnets Fe and FeSn, at 1.7 and 2.6 times the measured."}, "notes": ["BoltzTraP2 interpolated the bands from 2118 irreducible k-points. The sums over the Fermi surface are at 300 K, without spin–orbit coupling. The plasma frequency is Drude's, unscreened. All electrons are taken to have one mean free path λ, which isn't calculated. Correlations that make electrons heavier are left out.", "These are the figures of the magnetic order that is given, and can change much with that order.", "The remaining notes are on the crystal's structure and ground state.", "Without a U, r²SCAN can turn an insulating oxide or halide with moments into a metal.", "The magnetic orders were compared without spin–orbit coupling, which is strong on Ru, and can change which is lowest.", "r²SCAN can give a metal moments that are too large, or that the real one lacks, and can choose the wrong order."], "caution": "The crystal's structure or ground state is in some doubt; see the notes after the results.", "structure": {"cell": {"a": 5.278, "c": 9.804}, "sites": [["Ca", "2b", 0, 0, 0], ["Hf", "2c", "1/3", "2/3", 0.25], ["Ru", "2d", "2/3", "1/3", 0.25], ["O", "12i", 0.0222, 0.3759, 0.6407]], "relaxed_in": "r²SCAN", "starting_structure": "a calculated one from the Alexandria database"}, "values": {"plasma_frequency_eV": 1.11, "rms_fermi_velocity_1e5_m_per_s": 1.14, "resistivity_times_mean_free_path_1e-16_ohm_m2": 48.0, "lowest_plasma_frequency_eV": 0.89, "highest_plasma_frequency_eV": 1.47, "resistivity_times_mean_free_path_along_best_axis_1e-16_ohm_m2": 28.2, "resistivity_times_mean_free_path_along_worst_axis_1e-16_ohm_m2": 73.9, "spin_polarisation_of_current_percent": 100}, "ground_state": {"method": "r²SCAN", "program": "dft", "energy_above_hull_meV_per_atom": 115, "magnetic_order": "ferromagnetic"}, "notes_on_the_results": {"notes": ["The plasma frequency is 0.89 eV in the ab plane and 1.47 along c, with a root mean square of 1.11.", "The resistivity times λ is 73.9 × 10⁻¹⁶ Ω m² in the ab plane and 28.2 along c, with a harmonic mean of 48.0.", "The mean plasma frequency is 1.11 eV for the majority spin and 0.00 eV for the minority spin, which add in squares. In these sums the two spins have 0.48 and 0.00 states per eV and atom. With one relaxation time, the current's spin polarisation is 100%, in favour of the majority spin.", "The remaining notes are on the crystal's structure and ground state.", "The Ru ions lie on a symmetry axis and, by a rough count from the net moment, may have their d level partly filled. Uniform strains that split it led to no clearly lower state, but no run started from a Jahn–Teller distortion that alternates from ion to ion. So r²SCAN could have missed a gap that needs such a distortion, or an order of the orbitals or charges."]}, "run_times": {"this_property": ["r²SCAN single point with band energies, 13 runs (18 atoms, 600 k-points, spin-polarised): from 24 s (bands at 50 k-points) to 54 s (bands at 320 k-points) on 16 vCPUs (AMD EPYC), summing to 9.9 min.", "BoltzTraP2, band interpolation and Boltzmann transport, 5 runs (18 atoms, 6 bands): from 4 s (50 irreducible k-points) to 36 s (2,118 irreducible k-points) on 4 vCPUs (AMD EPYC), summing to 56 s.", "Together these used 2.7 vCPU-hours."]}}